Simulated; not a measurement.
{"formula": "Cu2HgSnS4", "space_group": "Pmn2_1", "property": "Mössbauer parameters", "of": {"nucleus": "119Sn"}, "method": {"name": "r²SCAN", "program": "dft", "known_error": "In our tests its isomer shifts missed 27 measured ones by 0.12 mm/s on average, and its splittings were typically a quarter off, and too large for tin(II)."}, "notes": ["The parameters are for atoms at rest. Velocities are for the γ ray of 23.87 keV. The splitting has the sign of eQVzz, for the excited level's tabulated quadrupole moment Q of −132 mb (Stone, IAEA, INDC(NDS)-0833, 2021).", "The isomer shift is against CaSnO₃ or SnO₂, from the density at the nucleus by a straight line that is fitted to the measured shifts of 27 sites. How well it ranks similar crystals hasn't been tested.", "Spin–orbit coupling is left out, which can move the gradients at and beside Hg and Sn. In our tests it moved some heavy elements' by next to nothing, and Bi's in Bi₂Se₃ by over half.", "Where the asymmetry is near 1, the signs and Vzz's axis say little.", "The remaining notes are on the crystal's structure and ground state.", "r²SCAN puts Cu's and Ag's filled d levels too high, so such a compound's gap is typically 0.6 to 1.1 eV too narrow, and can close."], "structure": {"cell": {"a": 7.854, "b": 6.737, "c": 6.45}, "sites": [["Cu", "4b", 0.2501, 0.1647, 0], ["Hg", "2a", 0, 0.3379, 0.5069], ["Sn", "2a", 0, 0.6733, 1.0004], ["S", "2a", 0, 0.3216, 0.904], ["S", "2a", 0, 0.701, 0.3787], ["S", "4b", 0.2576, 0.1479, 0.3563]], "relaxed_in": "r²SCAN", "starting_structure": "a guess, made by putting other elements into a known structure and scaling its cell"}, "values": {"sites": {"Sn": {"isomer_shift_mm_per_s": 1.64, "quadrupole_splitting_mm_per_s": -0.1, "Vzz_1e21_V_per_m2": 1.09, "asymmetry": 0.86, "Vzz_axis": "at 88° to its shortest bond (to S)"}}}, "ground_state": {"method": "r²SCAN", "program": "dft", "energy_above_hull_meV_per_atom": 10, "magnetic_order": "none"}, "notes_on_the_results": {"notes": ["By Löwdin's projections, Sn's valence shell holds 1.25 s and 1.96 p electrons, of which the p orbital along the axis of Vzz holds 0.65 electrons, and the two across it 0.66 each on average. These counts move charge from anions to cations, so they compare only between sites with like neighbours, and to about 0.03 electron. In our tests an imbalance of under 0.2 electron followed the gradient poorly. In a few test crystals an s electron was worth about +3.6 mm/s of shift, and a p electron −0.4."]}, "run_times": {"this_property": ["r²SCAN single point with electric field gradients, 2 runs (16 atoms): 18 s (256 k-points) and 33 s (560 k-points) on 16 vCPUs (AMD EPYC).", "r²SCAN single point (16 atoms, 256 k-points): 30 s on 16 vCPUs (AMD EPYC).", "Together these used 22 vCPU-minutes."]}}